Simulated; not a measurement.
{"formula": "EuH2P2O7", "space_group": "C2/c", "property": "refractive index and optical absorption", "method": {"name": "r²SCAN by independent particles, moved to HSE06's gap, without excitons, local fields, phonons or spin–orbit coupling", "program": "dft", "known_error": "We have no test on magnets, and in our tests on 54 other crystals with direct gaps over 1.2 eV, it missed the refractive index measured below the gap by 3% on average."}, "notes": ["The onsets share the error of HSE06's gap. In our tests on three rock-salt chalcogenides of divalent europium, HSE06's gap was 1 to 1.5 eV narrower than the measured one, and we have no test on its other compounds.", "The remaining notes are on the crystal's structure and ground state.", "r²SCAN can make the volume of a compound of divalent Eu 5% too small.", "r²SCAN puts europium's filled 4f states too high, so the real gap may be much wider than r²SCAN's.", "r²SCAN can choose the wrong magnetic order, or give one to a crystal that really has none."], "caution": "Some of these results are doubtful; see the notes after them.", "values": {"refractive_index_at_long_wavelengths": 1.55, "electronic_permittivity": 2.4, "refractive_index_at_589_nm": 1.57, "refractive_index_at_589_nm_by_polarisation": {"at 34° from a": 1.54, "at 23° from c": 1.55, "along b": 1.6}, "birefringence_at_long_wavelengths": 0.057, "birefringence_at_589_nm": 0.058, "abbe_number": 48, "onset_of_direct_absorption_at_1_per_μm_eV": 4.44, "onset_above_band_gap_eV": 1.47, "onset_of_direct_absorption_at_10_per_μm_eV": 4.69, "direct_absorption_at_589_nm_per_μm": 0, "efficiency_of_an_ideal_solar_cell_0.5_μm_thick_by_direct_absorption_percent": 0.4}, "structure": {"cell": {"a": 7.564, "b": 8.291, "c": 10.245, "beta": 100.81}, "sites": [["Eu", "4a", 0, 0, 0], ["H", "8f", 0.2243, 0.2931, 0.1611], ["P", "8f", 0.161, 0.391, 0.6934], ["O", "4e", 0, 0.5223, 0.25], ["O", "8f", 0.0904, 0.2552, 0.6043], ["O", "8f", 0.2074, 0.1737, 0.1778], ["O", "8f", 0.2425, 0.0259, 0.8622]], "relaxed_in": "r²SCAN", "starting_structure": "a guess, made by putting other elements into another crystal's structure, and relaxing or resizing it with learned potentials"}, "ground_state": {"method": "r²SCAN", "program": "dft", "energy_above_hull_meV_per_atom": 42, "magnetic_order": "ferromagnetic", "kind_of_order_is_decided_in_this_method": false}, "notes_on_the_results": {"notes": ["Every transition is moved up by 2.30 eV, which makes the least direct gap 2.97 eV, as in HSE06. That is also its band gap.", "The transition across r²SCAN's least direct gap, at Γ, is forbidden or nearly so: its Kane energy 2|p|²/m is under 0.01 eV. No transition at that point up to 3.0 eV higher has a mean Kane energy of 1 eV.", "Direct absorption that is under 1 per μm, but can still matter in a thick piece, begins at the least direct gap of 2.97 eV.", "The polarisations' onsets lie close together: their spread, from where one reaches 1 per μm to where all do, is 0.06 eV.", "Up to 10 eV, the mean ε₂, smoothed by 0.1 eV, has a peak of 0.93 at 4.9 eV.", "Sunlight (AM1.5G) offers 2.0 mA/cm² above the band gap of 2.97 eV, of which a film 500 nm thick on a mirror, with no reflection at its front, absorbs 0.2. With only the radiative loss of a perfect absorber with that gap, a film's efficiency would be 0.4%. That is as uncertain as the absorption near the edge.", "The shift exceeds the gap that it corrects, so the strength of the absorption near the edge is uncertain. Where that absorption is strong, the index is uncertain too, even at long wavelengths. In a magnet one shift for all transitions is crude, and those within an ion's own shell, which colour many such crystals, are missing. r²SCAN misplaces the f levels of Eu, so the transitions from or to them are unreliable.", "The remaining notes are on the crystal's structure and ground state.", "Going by its formulas, the lowest mixture of competing phases holds more trivalent Eu than the crystal does. r²SCAN binds that ion too weakly, and so puts the crystal too low against that mixture.", "The magnetic order is undecided, since the lowest states are too close to rank with confidence.", "The gap depends on the order: in r²SCAN and on the same k-points, another state, with opposed spins and no net moment, has a gap that is 0.08 eV wider."]}, "run_times": {"this_property": ["HSE06 single point with band energies (24 atoms, 30 k-points, bands at 5 k-points, spin-polarised): 81 s on 16 vCPUs (Intel Xeon).", "r²SCAN single point with independent-particle optics (24 atoms, 120 k-points, 60-point k-mesh for the optics, 172 bands, k·p interpolation between the k-points, spin-polarised): 77 s on 16 vCPUs (Intel Xeon).", "r²SCAN single point with independent-particle optics (24 atoms, 120 k-points, 1 k-point for the optics, 55 empty bands, spin-polarised): 75 s on 16 vCPUs (Intel Xeon).", "Together these used 62 vCPU-minutes."]}}